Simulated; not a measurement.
{"formula": "MgTe", "space_group": "P6_3/mmc", "property": "point defect", "of": {"defect": "I on Te's site"}, "method": {"name": "r²SCAN+rVV10 supercell at one k-point, searched from several starting structures in PBEsol, corrected for its size, and set against HSE06's band edges", "program": "VASP 6.6.1, with our DFT code for the band edges and the permittivity, and pydefect 0.10.1 for the correction", "known_error": "Twenty donors' levels were 0.15 eV from measured ones on average, but the seven deeper than 0.1 eV were 0.4 off and the worst 1.4; formation energies were 0.5 eV off for Schottky and Frenkel pairs, nearly all in halides, and a like calculation of neutral oxygen vacancies was 0.8 eV off."}, "notes": ["Charges from +1 to −1 were calculated, in a supercell of 48 atoms whose images lie 10.8 Å apart. There, at one mean-value k-point, away from Γ, VASP relaxed eight defect structures with PBEsol, and then, with r²SCAN+rVV10, the best at each charge that the defect held. A relaxation stops, often at its first step in the second functional, once it is predicted to gain under 4 meV more in the first or 8 meV in the second, and that gain is counted. One that runs out of steps may have up to 50 meV left. The size correction (after Kumagai and Oba) uses a static permittivity of 16.5 to 19.9 by axis.", "Only the nearest neighbours are listed, so longer bonds may be left out.", "The remaining notes are on the crystal's structure and ground state.", "The gap in r²SCAN+rVV10 is typically 20 to 30% too narrow, by our tests.", "With spin–orbit coupling a gap in r²SCAN+rVV10 is usually too narrow, so it needn't be nearer the real one than the gap without."], "caution": "Some of these results are doubtful; see the notes after them.", "values": {"host_band_gap_eV": 1.51, "stable_charges": [1, 0], "transition_levels": [{"charges": "+1/0", "above_valence_band_eV": 1.5, "below_conduction_band_eV": 0.01, "kind": "shallow donor"}], "formation_energy_with_fermi_level_at_valence_band_top_eV": {"+1": -1.06, "0": 0.43}, "formation_energy_with_fermi_level_in_mid_gap_eV": -0.31, "growth_for_these_energies": {"favours_the_defect": "most", "chemical_potentials_from_elements_at_0_K_eV": {"I": -1.83, "Te": -2.01}, "in_equilibrium_with": ["elemental Mg", "solid MgI₂ from the Materials Project"]}}, "structure": {"cell": {"a": 4.191, "c": 6.839}, "sites": [["Mg", "2a", 0, 0, 0], ["Te", "2c", "1/3", "2/3", 0.25]], "relaxed_in": "r²SCAN+rVV10", "starting_structure": "a calculated one from the Open Quantum Materials Database"}, "ground_state": {"method": "r²SCAN+rVV10", "program": "our DFT code", "energy_above_hull_meV_per_atom": 23, "magnetic_order": "none"}, "notes_on_the_results": {"notes": ["Aligned by the mean electrostatic potential, HSE06's valence-band top lies 0.25 eV below r²SCAN+rVV10's, and its conduction-band bottom 0.09 eV below r²SCAN+rVV10's, whose gap is 1.34 eV with the supercell's settings. These values leave out spin–orbit coupling, which narrows the ground state's gap by 0.25 eV. Unless it is said below, a deep level stays put while those edges move, so its depth changes by that edge's shift.", "The level (+1/0) is shallow: no deeper state of its electron was found by a search that began in PBEsol, and a hydrogen-like model with a calculated band mass of 0.29 free-electron masses binds it by roughly 0.013 eV.", "At a charge of +1, it has 6 Mg at 3.08 to 3.11 Å, where Te had 6 Mg at 2.96 Å.", "At a charge of −1 the extra electrons spread widely from each of the search's usual starting structures that settled in PBEsol, whose conduction band lies too low. So four distorted starting structures were relaxed again at a k-point where that band lies 0.32 eV higher. None gave a settled structure with those electrons localised in the gap. A DX centre isn't ruled out.", "I₂ is taken as no richer than at 1000 K and 1 bar, and all else is at 0 K. With the Fermi level less than 1.06 eV above the valence-band top its energy is below zero, so it would form until it had pushed the Fermi level back.", "The remaining notes are on the crystal's structure and ground state.", "The crystal lies 23 meV per atom above another structure of this formula, a measured one (COD 1538744) in space group P6_3mc."]}, "run_times": {"this_property": ["Our DFT code, r²SCAN single point, 2 runs (4 atoms): 4 s (144 k-points) and 6 s (486 k-points) on 4 vCPUs (AMD EPYC).", "Our DFT code, r²SCAN single point with band energies, 3 runs (4 atoms): from 3 s (144 k-points, bands at 21 k-points) to 7 s (144 k-points, bands at 65 k-points) on 4 vCPUs (AMD EPYC), summing to 15 s.", "Our DFT code, HSE06 single point with band energies (4 atoms, 196 k-points, bands at 2 k-points): 23 s on 16 vCPUs (AMD EPYC).", "Our DFT code, r²SCAN DFPT Γ-point phonons, permittivity and Born charges with their ground state (4 atoms, 196 k-points, 600-point k-mesh for the density and further k-points of its own for the field's response): 49 s on 4 vCPUs (AMD EPYC).", "pydefect, finite-size charge corrections, 7 runs: 2 to 4 s each on 4 vCPUs, summing to 20 s.", "Its runs, timed or not, include those on the perfect crystal, and any on an element, but not those behind its hull of competing phases."]}}